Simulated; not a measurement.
{"formula": "MgZnRhO4", "space_group": "Imma", "property": "magnetic ordering temperature, exchange couplings and magnons", "method": {"name": "r²SCAN linear response, with a classical Monte Carlo", "program": "The DFT code and UppASD 6.0.2"}, "notes": ["These values belong to the calculated collinear order, which may well not be the real one, and another order would have others.", "The spins are turned slightly, with all the electrons free to relax, and the energy is mapped on E = −Σ J e·e over pairs of unit vectors, so a positive J favours parallel spins.", "The Curie–Weiss temperature is much rougher than an ordering temperature, and can have the wrong sign where couplings compete.", "A coupling's neighbours are the number of such pairs that an atom of its first site has, on average.", "An element's sites are numbered as they come in the structure.", "The remaining notes are on the crystal's structure and ground state.", "Without a U, r²SCAN can turn an insulating oxide or halide with moments into a metal.", "r²SCAN can give a metal moments that are too large, or that the real one lacks, and can choose the wrong order."], "caution": "Some of these results are doubtful; see the notes after them.", "values": {"neel_temperature_K": 47, "mean_field_temperature_K": 64, "curie_weiss_temperature_K": 0.052, "model_keeps_the_order": true, "magnon_bandwidth_meV": 50, "fastest_magnon_speed_km_per_s": null, "slowest_magnon_speed_km_per_s": null, "mean_spins_with_what_they_induce_μB": {"Rh": 0.95}, "chief_couplings": [{"pair": "Rh–Rh", "distance_Å": 3.04, "neighbours": 2, "spins": "opposed", "J_meV": -3.61}, {"pair": "Rh–Rh", "distance_Å": 5.13, "neighbours": 4, "spins": "opposed", "J_meV": -0.86}, {"pair": "Rh–Rh", "distance_Å": 5.89, "neighbours": 2, "spins": "parallel", "J_meV": 0.24}, {"pair": "Rh–Rh", "distance_Å": 5.96, "neighbours": 4, "spins": "parallel", "J_meV": 1.15}, {"pair": "Rh–Rh", "distance_Å": 5.96, "neighbours": 4, "spins": "parallel", "J_meV": 0.77}, {"pair": "Rh–Rh", "distance_Å": 6.62, "neighbours": 4, "spins": "opposed", "J_meV": 0.28}, {"pair": "Rh–Rh", "distance_Å": 7.96, "neighbours": 8, "spins": "opposed", "J_meV": 0.06}, {"pair": "Rh–Rh", "distance_Å": 8.4, "neighbours": 2, "spins": "parallel", "J_meV": 0.27}]}, "structure": {"cell": {"a": 5.886, "b": 6.082, "c": 8.403}, "sites": [["Mg", "4c", 0.25, 0.25, 0.25], ["Zn", "4e", 0, 0.25, 0.6413], ["Rh", "4a", 0, 0, 0], ["O", "8h", 0, 0.0172, 0.2339], ["O", "8i", 0.2278, 0.25, 0.0025]], "relaxed_in": "r²SCAN", "starting_structure": "a calculated one from the Alexandria database"}, "ground_state": {"method": "r²SCAN", "program": "dft", "energy_above_hull_meV_per_atom": 15, "magnetic_order": "antiferromagnetic", "kind_of_order_is_decided_in_this_method": false}, "notes_on_the_results": {"notes": ["An oxide or a halide without a gap is often a false metal, whose couplings can be far from the real crystal's.", "In this calculation it is a metal. The moment on O1 (0.11 μB) counts as induced, and not as a spin. Induced moments are by Hirshfeld's partitioning.", "All of one atom's couplings add up to: Rh +16.7 meV. In such a sum each counts as positive where it favours this order. The model fades them out between 12 and 24 Å, and each sum is of the faded ones, though the chief couplings are given whole. In the model, parallel spins lie 8.3 meV per spin above this order, with the structure held.", "In the model this order is stable against every small turn, so no spiral, canting or other order lies lower.", "Moments this small change their size as they turn, which the model leaves out, so the temperatures may be wrong by a factor of two or more.", "The magnons are from linear spin-wave theory without anisotropy. The higher magnons would be broadened by the electrons' spin flips. The model holds these small moments at a fixed size, so its magnons may be far off.", "The response is on a k-mesh of 600 points, with a smearing of 0.1 eV. The DFT code warned that this smearing is too wide for a gap on that mesh, so the couplings may be far from those at 0 K.", "A metal's distant couplings converge slowly. In our test on 142 metals of up to 16 atoms, by the force theorem, a k-mesh 1.5 times as fine, with the couplings faded out by 36 Å, changed the mean-field temperature by a median 1%. It changed those stiffnesses and magnon speeds that we would give as values by a median 3%, and one in ten by over 14%, and it reversed the order's stability against small turns in 9 of the metals.", "With all its spins parallel, the crystal lies 3.5 meV per spin above this order in r²SCAN, which is far less than in the model. The long magnons' speed rests on that energy, so the model's, 6.6 to 11 km/s, isn't given as a value.", "The remaining notes are on the crystal's structure and ground state.", "The magnetic order is undecided, since the lowest states are too close to rank with confidence.", "The ground state leaves out spin–orbit coupling, which is strong on Rh, and can change or remove the moments, and with them the order and any gap."]}, "run_times": {"this_property": ["r²SCAN single point (14 atoms, 5×5×5 k-mesh, spin-polarised, light settings): 16 s on 4 vCPUs (AMD EPYC).", "r²SCAN single point with exchange couplings (14 atoms, 600 k-points, spin-polarised): 17 min on 8 vCPUs (Intel Xeon).", "UppASD, classical Heisenberg Monte Carlo temperature scan with the model's ground state and spin waves (2 spins and 766 couplings per cell, supercells of some thousands of spins): 3.7 min on 2 vCPUs (AMD EPYC).", "Together these used 2.4 vCPU-hours."]}}